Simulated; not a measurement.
{"formula": "BaV2O6", "space_group": "P2_1/c", "property": "dielectric response", "method": {"name": "r²SCAN perturbation theory, at 0 K", "program": "dft", "known_error": "In our tests against measurements, in r²SCAN, electronic permittivities under 5, in transition metals' compounds, were typically 10% off (4 crystals), and static ones from 20 to 40 were 16% off (20, mostly measured at room temperature)."}, "notes": ["The indices and the reflectance, at normal incidence, hold well below the gap and above the vibrations, and the polarisability is by Clausius and Mossotti's relation. A single permittivity is a mean over directions, and the single index and the reflectance follow from the mean electronic permittivity. The principal indices are listed lowest first, and the birefringence is their spread.", "Tensors have x along a and y in the plane of a and b, and a Born tensor is that of the atom at its site's listed position, with a row for each direction of the field. An element's sites are numbered in the structure's order.", "The listed frequencies are harmonic, at Γ and transverse, with each degenerate set given once. Stability away from Γ wasn't calculated.", "The remaining notes are on the crystal's structure and ground state.", "In our tests on thirteen oxides of pentavalent V, the gap in r²SCAN was from 13% narrower than the measured one to 30% wider, and more often wider."], "structure": {"cell": {"a": 4.563, "b": 5.302, "c": 9.934, "beta": 93.85}, "sites": [["Ba", "2a", 0, 0, 0], ["V", "4e", 0.4071, 0.029, 0.3559], ["O", "4e", 0.0488, 0.0395, 0.3491], ["O", "4e", 0.4886, 0.6551, 0.716], ["O", "4e", 0.4976, 0.7182, 0.9766]], "relaxed_in": "r²SCAN", "starting_structure": "a guess, made by putting other elements into another crystal's structure, and relaxing or resizing it with learned potentials"}, "values": {"static_permittivity": 37.0, "electronic_permittivity": 4.93, "ionic_permittivity": 32.1, "refractive_index": 2.22, "principal_refractive_indices": [1.992, 2.256, 2.397], "birefringence": 0.405, "reflectance_below_the_gap": 0.144, "electronic_polarisability_Å3_per_formula_unit": 16.2, "static_permittivity_tensor": [[10.7, 0, -8.7], [0, 17.8, 0], [-8.7, 0, 82.4]], "electronic_permittivity_tensor": [[3.99, 0, -0.19], [0, 5.09, 0], [-0.19, 0, 5.72]], "born_charges_e": [{"site": "Ba", "mean": 2.91, "tensor": [[3.16, 0.23, -0.15], [0.03, 3.16, -0.18], [0.08, -0.14, 2.41]]}, {"site": "V", "mean": 5.31, "tensor": [[3.68, -0.01, -0.29], [-0.4, 5.29, 0.59], [-0.48, -1.23, 6.95]]}, {"site": "O1", "mean": -1.61, "tensor": [[-2.94, 0.16, 0.02], [0.43, -0.98, -0.09], [0.01, 0.05, -0.91]]}, {"site": "O2", "mean": -2.83, "tensor": [[-1.13, -0.67, 0.57], [-1.16, -3.82, 2.41], [1.13, 2.33, -3.53]]}, {"site": "O3", "mean": -2.32, "tensor": [[-1.19, -0.1, -0.22], [-0.09, -2.07, -0.26], [-0.7, -0.86, -3.71]]}], "infrared_active_frequencies_cm-1": [39, 39, 54, 85, 99, 123, 144, 167, 176, 192, 242, 288, 294, 327, 349, 354, 407, 437, 448, 481, 499, 561, 611, 759, 851, 906, 916], "permittivity_that_each_adds": [17.5, 0.07, 0.21, 0.43, 1.02, 1.69, 0.04, 1.52, 0.01, 2.84, 0.07, 1.54, 0.04, 0.3, 0.05, 0.02, 0.58, 0.16, 0.23, 1.7, 0.64, 0.07, 0.98, 0.01, 0.22, 0.16, 0.0], "other_optical_frequencies_cm-1": [91, 111, 178, 195, 203, 239, 247, 273, 288, 299, 312, 359, 376, 416, 431, 469, 505, 528, 636, 718, 719, 881, 929, 934], "highest_polar_longitudinal_frequency_cm-1": 989}, "measured": ["Measured on BaV2O6 (C222): static permittivity 11.78 (polycrystal, microwave Hakki-Coleman resonator).", "Measured on BaV2O6 (C222): static permittivity 11.2 (ceramic, microwave, sintered at 550 C for 1 h)."], "ground_state": {"method": "r²SCAN", "program": "dft", "energy_above_hull_meV_per_atom": 26, "magnetic_order": "none"}, "notes_on_the_results": {"notes": ["Of the 32.1 that the ions add to the mean permittivity, 17.5 comes from the vibration at 39 cm⁻¹ (kinetic energy 62% Ba, 25% O and 12% V) and 2.84 from that at 192 cm⁻¹ (61% O and 31% V). The polar vibrations' mean frequency, weighted by what each adds and taken over inverse squares, is 51 cm⁻¹.", "The lowest optical vibration's kinetic energy is 62% Ba, 25% O and 12% V, and the highest one's 76% O and 24% V.", "The structure's symmetry forbids piezoelectricity.", "The remaining notes are on the crystal's structure and ground state.", "The crystal lies 26 meV per atom above another structure of this formula, one from the Materials Project in space group C222."]}, "run_times": {"this_property": ["r²SCAN DFPT Γ-point phonons, permittivity and Born charges with their ground state (18 atoms, 64 k-points, further k-points of its own for the field's response): 43 s on 16 vCPUs (AMD EPYC).", "r²SCAN DFPT Γ-point phonons with their ground state (18 atoms, 252 k-points): 1.8 min on 16 vCPUs (AMD EPYC).", "Together these used 40 vCPU-minutes."]}}